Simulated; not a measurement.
{"formula": "Zn3Al2Cr12Se24", "space_group": "I-4m2", "property": "refractive index and optical absorption", "method": {"name": "r²SCAN by independent particles, moved to HSE06's gap, without excitons, local fields, phonons or spin–orbit coupling", "program": "dft", "known_error": "We have no test on magnets, and in our tests on 54 other crystals with direct gaps over 1.2 eV, it missed the refractive index measured below the gap by 3% on average."}, "notes": ["In a magnet one shift for all transitions is crude, and those within an ion's own shell, which colour many such crystals, are missing.", "HSE06 can open a false gap in a magnetic chalcogenide, pnictide or intermetallic compound of V, Cr, Fe, Co or Ni that is really a metal, or make a real gap far too wide: in one of our tests three times the measured one.", "The onsets share the error of HSE06's gap. In our tests on 44 magnetic insulators of 3d metals, HSE06 missed the measured gap, mostly an edge of absorption, by 0.7 eV on average, and was usually too wide.", "Coordinates of k are in the reciprocal axes of the conventional cell.", "The remaining notes are on the crystal's structure and ground state.", "r²SCAN can choose the wrong magnetic order, or give one to a crystal that really has none."], "caution": "The crystal's structure or ground state is in some doubt; see the notes after the results.", "structure": {"cell": {"a": 7.442, "c": 31.547}, "sites": [["Zn", "2a", 0, 0, 0], ["Zn", "4f", 0, 0.5, 0.0829], ["Al", "4e", 0, 0, 0.3312], ["Cr", "8i", 0.2379, 0, 0.7928], ["Cr", "8i", 0.2465, 0, 0.1266], ["Cr", "8i", 0.2498, 0, 0.4582], ["Se", "8i", 0.2313, 0, 0.5382], ["Se", "8i", 0.2307, 0, 0.8723], ["Se", "8i", 0.2334, 0, 0.2054], ["Se", "8i", 0.2665, 0, 0.7113], ["Se", "8i", 0.2643, 0, 0.3768], ["Se", "8i", 0.2694, 0, 0.0452]], "relaxed_in": "r²SCAN", "starting_structure": "a guess, made by putting other elements into another crystal's structure, and relaxing or resizing it with learned potentials"}, "values": {"refractive_index_at_long_wavelengths": 3.03, "electronic_permittivity": 9.21, "refractive_index_at_589_nm": 3.68, "refractive_index_at_589_nm_by_polarisation": {"across c": 3.71, "along c": 3.63}, "birefringence_at_long_wavelengths": 0.003, "birefringence_at_589_nm": 0.082, "abbe_number": null, "onset_of_direct_absorption_at_1_per_μm_eV": 1.56, "onset_above_band_gap_eV": 0.31, "onset_of_direct_absorption_at_10_per_μm_eV": 2.06, "direct_absorption_at_589_nm_per_μm": 11, "efficiency_of_an_ideal_solar_cell_0.5_μm_thick_by_direct_absorption_percent": 24.8}, "ground_state": {"method": "r²SCAN", "program": "dft", "energy_above_hull_meV_per_atom": 4, "magnetic_order": "ferromagnetic"}, "notes_on_the_results": {"notes": ["Every transition is moved up by 0.47 eV, which makes the least direct gap 1.35 eV, as in HSE06. The band gap in HSE06 is 1.25 eV, and without phonons nothing is absorbed between the two. The calculated cell is nearly 3 copies of a smaller one, whose bands it folds together, so the least direct gap here may be an indirect gap of that smaller cell.", "The transition across r²SCAN's least direct gap, at a point near k = (0, 0, 0.71) in this cell's folded zone, is weak: its Kane energy 2|p|²/m is 0.02 eV, as a mean over polarisations (0.03 across c and 0.00 along c). That is summed over the 2 transitions within about 0.03 eV of the lowest. The first transition at that point whose mean Kane energy is 1 eV or more lies 0.99 eV higher.", "The polarisations' onsets lie close together: their spread, from where one reaches 1 per μm to where all do, is 0.03 eV.", "Up to 8 eV, the mean ε₂, smoothed by 0.1 eV, has a peak of 9.4 at 4.9 eV.", "Light of 589 nm lies above the direct gap, so the index there is the real part of a complex one, which we haven't tested and which can change fast with the wavelength. The mean index doesn't rise from 656 nm to 486, where it is 3.65 and 3.57, so it has no Abbe number.", "Sunlight (AM1.5G) offers 37.4 mA/cm² above the band gap of 1.25 eV, of which a film 500 nm thick on a mirror, with no reflection at its front, absorbs 28.3 by direct transitions. With only the radiative loss of a perfect absorber with that gap, a film's efficiency would be 24.8%.", "The remaining notes are on the crystal's structure and ground state.", "Without a U, the gap in r²SCAN of a compound with moments on an open d shell can be several times too narrow."]}, "run_times": {"this_property": ["HSE06 single point with band energies, 2 runs (41 atoms, 9 k-points, bands at 3 k-points, spin-polarised): 3.4 to 3.6 min each on 32 vCPUs (Intel Xeon).", "PBEsol+U single point, 6 runs (41 atoms, 9 k-points, spin-polarised): 49 s to 2.5 min each on 4 vCPUs (Intel Xeon), summing to 12 min.", "PBEsol+U search for the lowest filling of the orbitals (41 atoms, 9 k-points, spin-polarised, light settings): 9.3 min on 4 vCPUs (Intel Xeon).", "r²SCAN single point with independent-particle optics (41 atoms, 64 k-points, 539 bands, k·p interpolation between the k-points, spin-polarised): 7.2 min on 16 vCPUs (Intel Xeon).", "r²SCAN single point with independent-particle optics (41 atoms, 64 k-points, 1 k-point for the optics, 118 empty bands, spin-polarised): 12 min on 16 vCPUs (Intel Xeon).", "Together these used 10 vCPU-hours."]}}